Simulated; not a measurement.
{"formula": "CaSn4Te5", "space_group": "Immm", "property": "relaxed structure and formation energy", "method": {"name": "r²SCAN+rVV10", "program": "our DFT code"}, "notes": ["A learned potential took the relaxation's first steps, and DFT finished it. No distortion of lower symmetry was looked for, except any that an order of spins or orbitals brings, so the crystal may be unstable against one.", "The values with spin–orbit coupling rest on a further run, with no atom moved. All the others leave it out. In our tests on six compounds, our DFT code and VASP differed by 0.01 eV per atom on average in the coupling's effect on the formation energy.", "The hull is built from a list of measured and predicted phases of these elements, in the same method. Most of those were relaxed by a learned potential and then loosely by DFT, which in a few left the potential's cell as it was.", "A label such as Sn1 counts that element's sites, in the structure's order.", "The formation energy is relative to fcc Ca, grey Sn and trigonal Te.", "Our list of phases has no other structure of this formula, so none was compared.", "Its two gaps alone don't show whether spin–orbit coupling has inverted the bands.", "With spin–orbit coupling a gap in r²SCAN+rVV10 is usually too narrow, unless the bands are inverted, so it needn't be nearer the real one than the gap without."], "caution": "Some of these results are doubtful; see the notes after them.", "structure": {"cell": {"a": 4.485, "b": 6.333, "c": 22.481}, "sites": [["Ca", "2a", 0, 0, 0], ["Sn", "4i", 0, 0, 0.2009], ["Sn", "4i", 0, 0, 0.3999], ["Te", "2d", 0.5, 0, 0.5], ["Te", "4j", 0.5, 0, 0.1003], ["Te", "4j", 0.5, 0, 0.3005]], "relaxed_in": "r²SCAN+rVV10", "before_relaxation": {"source": "a calculated one from the Alexandria database", "space_group": "Immm", "cell": {"a": 4.53, "b": 6.4, "c": 22.726}, "sites": [["Ca", "2a", 0, 0, 0], ["Sn", "4i", 0, 0, 0.2012], ["Sn", "4i", 0, 0, 0.4002], ["Te", "2d", 0.5, 0, 0.5], ["Te", "4j", 0.5, 0, 0.0999], ["Te", "4j", 0.5, 0, 0.3003]]}}, "values": {"formation_energy_eV_per_atom": -0.594, "energy_above_hull_meV_per_atom": 19, "cohesive_energy_eV_per_atom": 3.45, "band_gap_eV": 0.46, "gap_is_direct": false, "least_direct_gap_eV": 0.5, "density_g_per_cm3": 6.0, "volume_Å3_per_atom": 31.93, "magnetic_order": "none", "formation_energy_with_spin_orbit_eV_per_atom": -0.581, "band_gap_with_spin_orbit_eV": 0.25, "least_direct_gap_with_spin_orbit_eV": 0.25, "dimensions_of_bonding": 3, "is_polar": false, "nearest_neighbours_Å": {"Ca–Te": 3.17, "Sn–Te": 3.17}, "neighbours": {"Ca": "6 Te (2 at 3.17 and 4 at 3.18 Å) [CaTe₆ octahedron]", "Sn1": "6 Te (4 at 3.17 and 2 at 3.18 Å) [SnTe₆ octahedron]", "Sn2": "6 Te (4 at 3.17 and 2 at 3.18 Å) [SnTe₆ octahedron]", "Te1": "2 Ca at 3.17 Å and 4 Sn at 3.18 Å", "Te2": "4 Sn (2 at 3.17 and 2 at 3.18 Å) and 2 Ca at 3.18 Å", "Te3": "6 Sn at 3.17 Å"}, "lowest_mixture_of_other_formulas": [{"formula": "SnTe", "space_group": "Fm-3m", "share_of_atoms": 0.8, "formation_energy_eV_per_atom": -0.283, "structure_is_from": "the Materials Project"}, {"formula": "CaTe", "space_group": "Fm-3m", "share_of_atoms": 0.2, "formation_energy_eV_per_atom": -1.927, "structure_is_from": "the Materials Project"}], "energy_above_that_mixture_meV_per_atom": 19}, "notes_on_the_results": {"notes": ["With a gap as narrow as this crystal's, r²SCAN+rVV10 can put the wrong valley lowest, as it does in Ge.", "Through its 6 Te, Ca shares edges with 2 Ca and 10 Sn, and corners with 2 Ca (Ca–Te–Ca 180°) and 4 Sn. Through its 6 Te, Sn1 shares edges with 1 Ca and 11 Sn, and corners with 2 Ca and 4 Sn (Sn–Te–Sn 179 to 180°). Through its 6 Te, Sn2 shares edges with 4 Ca and 8 Sn, and corners with 6 Sn (Sn–Te–Sn 180°).", "The relaxed crystal is itself among the listed phases, one from Alexandria.", "No moments survive from a start with parallel spins.", "The band gap is indirect, from a point near k = (0, 0.45, 0) to the zone-boundary point k = (0.5, 0.5, 0). The least direct gap lies at a point near k = (0, 0.45, 0). Here k is in the reciprocal axes of the conventional cell.", "In r²SCAN+rVV10, a gap as narrow as this crystal's is often half the real one, or less."], "on_the_method": {"known_error": "On compounds with a large volume per atom in our tests, it missed measured formation enthalpies by 0.06 eV per atom and volumes by 1.7% on average. Its competing phases and elements may have used any of our builds. Put on one zero, their energies agreed within 0.13 meV per atom in nine of ten, but about one magnetic run in fifty ended in another state."}}, "run_times": {"relaxation_and_ground_state": ["The learned potential PET-MAD, first guess at the structure, which DFT may not use (10 atoms): 11 s on 4 vCPUs (AMD EPYC).", "Our DFT code, r²SCAN+rVV10 single point, 3 runs (10 atoms): from 9 s (40 k-points) to 14 s (25 k-points, spin-polarised) on 4 vCPUs (AMD EPYC), summing to 36 s.", "Our DFT code, r²SCAN+rVV10 relaxation (10 atoms, 64 k-points, 5 steps): 11 s on 16 vCPUs (AMD EPYC).", "Our DFT code, r²SCAN+rVV10 single point with band energies, 3 runs (10 atoms, 80 k-points): from 9 s (bands at 44 k-points) to 12 s (bands at 92 k-points) on 16 vCPUs (AMD EPYC), summing to 32 s.", "Our DFT code, r²SCAN+rVV10 single point with band energies (10 atoms, 80 k-points, bands at 17 k-points): 15 s on 4 vCPUs (AMD EPYC).", "Our DFT code, r²SCAN+rVV10+SOC single point with band energies, 2 runs (10 atoms, 40 k-points): 15 s (bands at 11 k-points) and 30 s (with a search for the band edges over many further k-points) on 16 vCPUs (AMD EPYC).", "Together these used 28 vCPU-minutes."]}}